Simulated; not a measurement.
{"formula": "Sr2Co2O5", "space_group": "Cc", "property": "magnetic ground state among collinear orders", "method": {"name": "r²SCAN", "program": "dft", "known_error": "On insulators without a U in our tests, it told rightly whether a magnet has a net moment or is an antiferromagnet in 124 of 135, missed measured ordered moments by 0.4 μB on average, and gave an order to 9 of 22 that really have none. Its competing phases and elements may have used one too. Put on one zero, their energies agreed within 0.13 meV per atom in nine of ten, but about one magnetic run in fifty ended in another state."}, "notes": ["The moments are spins alone, and a site's is that within a sphere whose radius is about 0.4 of its atom's shortest bond.", "A label such as Co1 counts that element's sites, in the structure's order.", "A real form can lie above another if it is made at high pressure or temperature. DFT can also misrank two forms, as r²SCAN puts rutile above anatase, and hcp Co above bcc."], "caution": "Some of these results are doubtful; see the notes after them.", "structure": {"cell": {"a": 16.632, "b": 5.581, "c": 5.452, "beta": 108.83}, "sites": [["Sr", "4a", 0, 0.2387, 0], ["Sr", "4a", 0.2233, 0.259, 0.2214], ["Co", "4a", 0.1176, 0.2525, 0.6209], ["Co", "4a", 0.3606, 0.1919, 0.8297], ["O", "4a", 0.1053, 0.482, 0.369], ["O", "4a", 0.1184, 0.0133, 0.8527], ["O", "4a", 0.2507, 0.2918, 0.7627], ["O", "4a", 0.3604, 0.111, 0.491], ["O", "4a", 0.4668, 0.298, 0.9841]], "relaxed_in": "r²SCAN", "starting_structure": "a measured one from the Crystallography Open Database"}, "values": {"magnetic_order": "antiferromagnetic", "kind_of_order_is_decided_in_this_method": true, "net_moment_μB_per_formula_unit": 0.0, "site_moments_μB": {"Co1": [2.69, -2.69], "Co2": [2.61, -2.61], "O2": [0.16, -0.16], "O1": [0.14, -0.14], "O3": [0.13, -0.13], "O5": [0.3, -0.3]}, "list_of_orders": [{"order": "spins opposed in all of the Co–Co pairs at 3.47 Å, all at 3.90 Å and all at 3.95 Å", "energy_meV_per_magnetic_atom": -102}, {"order": "spins opposed in none of the Co–Co pairs at 3.47 Å, none at 3.90 Å and all at 3.95 Å", "energy_meV_per_magnetic_atom": -70}, {"order": "the ground state's order (spins opposed in all of the Co–Co pairs at 3.47 Å, all at 3.90 Å and half at 3.95 Å)", "energy_meV_per_magnetic_atom": -66}, {"order": "spins opposed in half of the Co–Co pairs at 3.47 Å, half at 3.90 Å and all at 3.95 Å", "energy_meV_per_magnetic_atom": -57}, {"order": "parallel spins", "energy_meV_per_magnetic_atom": 0}]}, "measured": ["The measured magnetic order is antiferromagnetic, in a G-type pattern, at 10 K, by neutron diffraction, on a powder (Muñoz et al., Physical Review B, 2008).", "The measured ordered moment of its Co atoms is 3.12 ± 0.13 μB, the larger of two, on the octahedral site, at 10 K, by neutron diffraction, on a powder (Muñoz et al., Physical Review B, 2008).", "A real order can be non-collinear, or repeat over a longer distance than any of the few arrangements that are calculated.", "An ordered moment that is measured by neutrons includes the orbital part, and in an antiferromagnet is lowered by zero-point fluctuations of the spins, while a calculated one is the spin within a sphere."], "ground_state": {"method": "r²SCAN", "program": "dft", "energy_above_hull_meV_per_atom": 33}, "notes_on_the_results": {"notes": ["By their coarse meshes of k-points, the list's energies can be several meV off.", "The crystal's relaxation began in space group Ima2 with 18 atoms in the primitive cell, and didn't keep that symmetry.", "Another structure of this formula, one from the Materials Project in space group Cc too but with its atoms arranged differently, lies 7 meV per atom below the crystal.", "Spins are opposed in all of the Co2–Co2 pairs at 3.47 Å and in all of the Co1–Co2 pairs at 3.84 Å. The spins form (001) layers 1.1 to 1.5 Å apart, two up and two down. The pairs that O bridges at over 140° are Co–O–Co at 3.84 to 3.92 Å (155 to 179°), all opposed; and Co–O–Co at 4.06 Å (152°), all parallel.", "This is the lowest state found from 17 collinear starts. The list's distances and energies, per Co, are from rougher runs with fewer k-points, on one structure close to the final one. With the two compared states relaxed and with the full k-points, this state lies 90 meV per Co below parallel spins. The order that is lowest in the list ends 21 meV per Co above this one. The list leaves out further states, from −21 up. In the list, the states at −70, −57 and 0 are metals.", "Without a U, the gap in r²SCAN of a compound with moments on an open d shell can be several times too narrow."]}}